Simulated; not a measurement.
{"formula": "NaErGeO4", "space_group": "Pnma", "property": "dielectric response", "method": {"name": "r²SCAN perturbation theory, at 0 K", "program": "our DFT code", "known_error": "In our tests against measurements, in r²SCAN, electronic permittivities of main-group and closed-shell compounds were typically 4% too high (65 crystals), and static ones under 20 were 4% off (85, mostly measured at room temperature); in oxides with 4f in the core, three electronic ones were within 7% and four static ones under 30 were 1 to 22% off."}, "notes": ["The indices and the reflectance, at normal incidence, hold well below the gap and above the vibrations, and the polarisability is by Clausius and Mossotti's relation. A single permittivity is a mean over directions, and the single index and the reflectance follow from the mean electronic permittivity. The principal indices are listed lowest first, and the birefringence is their spread.", "Tensors have x along a and y in the plane of a and b, and a Born tensor is that of the atom at its site's listed position, with a row for each direction of the field. An element's sites are numbered in the structure's order.", "The listed frequencies are harmonic, at Γ and transverse, with each degenerate set given once. Stability away from Γ wasn't calculated.", "The remaining notes are on the crystal's structure and ground state.", "Er is calculated as trivalent, with its 4f electrons held in the core, so their moment and levels are left out. Its PAW file is pslibrary's, regenerated with an added f projector that was set by agreement with VASP.", "The gap in r²SCAN is usually too narrow, but the 4f levels that are left out, above all Pr's and Tb's, can really lie inside a wide gap, and make the real one narrower still."], "structure": {"cell": {"a": 11.321, "b": 6.376, "c": 5.243}, "sites": [["Na", "4a", 0, 0, 0], ["Er", "4c", 0.2231, 0.25, 0.4955], ["Ge", "4c", 0.4026, 0.25, 0.0544], ["O", "4c", 0.0463, 0.25, 0.3261], ["O", "4c", 0.3893, 0.25, 0.7263], ["O", "8d", 0.1744, 0.5409, 0.709]], "relaxed_in": "r²SCAN", "starting_structure": "a calculated one from the Materials Project"}, "values": {"static_permittivity": 8.26, "electronic_permittivity": 3.08, "ionic_permittivity": 5.18, "refractive_index": 1.75, "principal_refractive_indices": [1.737, 1.746, 1.778], "birefringence": 0.042, "reflectance_below_the_gap": 0.075, "electronic_polarisability_Å3_per_formula_unit": 9.24, "static_permittivity_tensor": [[8.5, 0, 0], [0, 9.25, 0], [0, 0, 7.03]], "electronic_permittivity_tensor": [[3.16, 0, 0], [0, 3.05, 0], [0, 0, 3.02]], "born_charges_e": [{"site": "Na", "mean": 1.06, "tensor": [[1.03, -0.15, 0], [-0.1, 0.97, 0.06], [0.01, 0.03, 1.18]]}, {"site": "Er", "mean": 3.74, "tensor": [[4.0, 0, 0.12], [0, 3.88, 0], [0.11, 0, 3.33]]}, {"site": "Ge", "mean": 3.08, "tensor": [[3.29, 0, 0.16], [0, 2.97, 0], [-0.14, 0, 2.97]]}, {"site": "O1", "mean": -1.95, "tensor": [[-3.06, 0, -0.07], [0, -1.39, 0], [-0.15, 0, -1.39]]}, {"site": "O2", "mean": -1.87, "tensor": [[-1.88, 0, -0.51], [0, -1.33, 0], [-0.59, 0, -2.41]]}, {"site": "O3", "mean": -2.03, "tensor": [[-1.69, 0.27, -0.32], [0.34, -2.56, -0.35], [-0.38, -0.29, -1.84]]}], "infrared_active_frequencies_cm-1": [110, 117, 125, 139, 153, 158, 167, 171, 199, 200, 208, 233, 241, 253, 256, 273, 284, 291, 299, 306, 320, 375, 388, 399, 424, 425, 463, 520, 649, 734, 734, 771, 780, 794, 846], "permittivity_that_each_adds": [0.15, 0.01, 0.0, 0.03, 0.6, 0.16, 0.3, 0.02, 0.0, 0.0, 0.0, 0.26, 0.4, 0.25, 0.05, 0.17, 0.06, 0.11, 0.14, 0.3, 0.3, 0.36, 0.4, 0.16, 0.01, 0.0, 0.3, 0.09, 0.23, 0.03, 0.12, 0.07, 0.09, 0.01, 0.01], "other_optical_frequencies_cm-1": [62, 70, 86, 107, 111, 112, 126, 135, 138, 161, 164, 176, 176, 182, 188, 199, 213, 214, 227, 256, 258, 286, 293, 296, 315, 318, 367, 371, 377, 383, 414, 414, 416, 432, 449, 469, 548, 648, 650, 650, 709, 714, 764, 783, 792, 805], "highest_polar_longitudinal_frequency_cm-1": 861}, "ground_state": {"method": "r²SCAN", "program": "our DFT code", "energy_above_hull_meV_per_atom": 0, "magnetic_order_without_4f_moments": "none"}, "notes_on_the_results": {"notes": ["Of the 5.18 that the ions add to the mean permittivity, 0.60 comes from the vibration at 153 cm⁻¹ (kinetic energy 29% Er, 28% Na, 23% Ge and 20% O). The lowest vibration that adds 0.1 or more is at 110 cm⁻¹ (78% Na and 14% Er), and adds 0.15. The polar vibrations' mean frequency, weighted by what each adds and taken over inverse squares, is 233 cm⁻¹.", "The lowest optical vibration's kinetic energy is 76% Er and 15% Ge, and the highest one's 84% O and 16% Ge.", "The structure's symmetry forbids piezoelectricity."]}, "run_times": {"this_property": ["Our DFT code, r²SCAN DFPT Γ-point phonons, permittivity and Born charges with their ground state (28 atoms, 24 k-points, 96-point k-mesh for the field's response in a reduced basis): 9.0 min on 16 vCPUs (AMD EPYC)."]}}